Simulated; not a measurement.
{"formula": "Ag2GeF6", "space_group": "P2_1/c", "property": "refractive index and optical absorption", "method": {"name": "r²SCAN by independent particles, moved to HSE06's gap, without excitons, local fields, phonons or spin–orbit coupling", "program": "dft", "known_error": "In our tests on 54 crystals with direct gaps over 1.2 eV, it missed the refractive index measured below the gap by 3% on average, while Abbe numbers were about a quarter too high, and absorption near the edge was often only half the measured."}, "notes": ["The onsets rest on HSE06's gap, which is too narrow in such halides, and leave out excitons, which lower a real edge and so take back part of that error. In our tests on five, that gap lay from 1.5 eV under the measured edge of absorption to 0.3 above it.", "The remaining notes are on the crystal's structure and ground state.", "The crystal lies 6 meV per atom above another structure of this formula, one from Alexandria in space group P2_1/c too but with its atoms arranged differently.", "r²SCAN puts Cu's and Ag's filled d levels too high, so such a compound's gap is typically 1 to 2 eV too narrow, and can close."], "caution": "Some of these results are doubtful; see the notes after them.", "structure": {"cell": {"a": 5.761, "b": 5.705, "c": 9.54, "beta": 125.2}, "sites": [["Ag", "4e", 0.2754, 0.044, 0.761], ["Ge", "2a", 0, 0, 0], ["F", "4e", 0.1223, 0.0342, 0.2206], ["F", "4e", 0.2257, 0.7463, 0.0575], ["F", "4e", 0.2871, 0.1852, 0.0399]], "relaxed_in": "r²SCAN", "starting_structure": "a calculated one from the Open Quantum Materials Database"}, "values": {"refractive_index_at_long_wavelengths": 1.53, "electronic_permittivity": 2.35, "refractive_index_at_589_nm": 1.55, "birefringence_at_long_wavelengths": 0.004, "birefringence_at_589_nm": 0.004, "abbe_number": 67, "onset_of_direct_absorption_at_1_per_μm_eV": 4.88, "onset_above_band_gap_eV": 0.66, "onset_of_direct_absorption_at_10_per_μm_eV": 7.65, "direct_absorption_at_589_nm_per_μm": 0, "efficiency_of_an_ideal_solar_cell_0.5_μm_thick_by_direct_absorption_percent": 0.0}, "ground_state": {"method": "r²SCAN", "program": "dft", "energy_above_hull_meV_per_atom": 6, "magnetic_order": "none"}, "notes_on_the_results": {"notes": ["Every transition is moved up by 1.58 eV, which makes the least direct gap 4.28 eV, as in HSE06. The band gap in HSE06 is 4.22 eV, and without phonons nothing is absorbed between the two.", "The transition across r²SCAN's least direct gap, at Γ, is forbidden or nearly so: its Kane energy 2|p|²/m is under 0.01 eV. No transition at that point up to 3.0 eV higher has a mean Kane energy of 1 eV.", "Direct absorption that is under 1 per μm, but can still matter in a thick piece, begins at the least direct gap of 4.28 eV.", "Some polarisation reaches 1 per μm at 4.85 eV, and at 4.96 eV all of them do, a spread of 0.11 eV. The first polarisation lies along b and the last nearly perpendicular to the ab plane, 90° apart.", "Spin–orbit coupling, which is left out, narrows the least direct gap by 0.12 eV, and may move the onsets by as much."]}, "run_times": {"this_property": ["HSE06 single point (18 atoms, 32 k-points): 19 s on 16 vCPUs (AMD EPYC).", "r²SCAN single point with independent-particle optics (18 atoms, 72 k-points, 36-point k-mesh for the optics, 149 bands, k·p interpolation between the k-points): 48 s on 4 vCPUs (AMD EPYC).", "r²SCAN single point with independent-particle optics (18 atoms, 72 k-points, 1 k-point for the optics, 29 empty bands): 23 s on 4 vCPUs (AMD EPYC).", "Together these used 9.8 vCPU-minutes."]}}